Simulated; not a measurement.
{"step": "P2* → 2 P*", "face": "Ir(111)", "about": "Part of a survey of atoms and small clusters of C, B, Si and P, some with N or O, which a precursor or co-reactant might leave in the thermal atomic layer deposition of Ir on itself. The slab was cut from the crystal at rev-vdW-DF2's lattice (a = 3.859 Å), and is 11.1 Å thick, with its lowest 67% of atoms held. In rev-vdW-DF2's tests of this slab with Cl, CO and an adatom, a finer k-mesh than the energies' moved an energy of adsorption by up to 0.02 eV (1.0%), a wider cell (where the site was the same) by 0.05 eV (2.3%), and more held layers by 0.06 eV (2.9%), where the percentages are of those energies' mean size.", "method": "Plane-wave PAW DFT in our DFT code. rev-vdW-DF2 made the structures and vibrations, from starts that learned potentials proposed, and r²SCAN+rVV10, optB88-vdW and RPBE are single points on those structures. optB88-vdW is close kin to rev-vdW-DF2, so their agreement shows little, and RPBE has no dispersion, so it binds large fragments too weakly. A star marks what is adsorbed. Each fragment is alone in its cell on a clean face, where a film that grows is crowded and rough. Energies are electronic, with no zero-point energy unless they say so. The slab is Ir96, with its lowest 64 atoms held, in a cell of 1.03 nm² by 25 Å, with a dipole correction. Its k-mesh is 2×2 shifted for structures and 3×3 shifted for energies, which are extrapolated from a Gaussian smearing of 0.2 eV. Each energy had a search for lower electronic states. rev-vdW-DF2's also tested for a magnet, and the other methods have spin only where it found one. Wavenumbers are with the slab held still, so by the reduced mass the stretch of a bond to one of its atoms is too low, by up to about half where that atom is much the lighter. Reactants and products are each at their lowest found, and apart, from runs that aren't among those timed here. Atoms count as bonded within 1.22 times the sum of their covalent radii plus 0.1 Å, and hollows of different stacking aren't told apart.", "search": "The learned potential PET-MAD began 18 scans and 40 guesses with the bonds half made, and refined the lowest, which it also tried at 24 other places. Another learned potential climbed from 32 copies of the lowest tops. DFT tried 1 of the lowest paths, and a lower one may exist. Moves between sites and conformers are taken to be faster than the step. One calculator jumped between all these structures, which is the likely cause of any warning on its trajectory's energy.", "known_errors": ["Against 15 barriers of small molecules on Ru, Rh, Ir and NiAl, derived from measurements (three are those of functionals that match molecular beams, one of them RPBE), the mean absolute error was 0.41 eV (46% of the mean size) in rev-vdW-DF2, 0.50 (55%) in r²SCAN+rVV10, 0.35 (39%) in optB88-vdW and 0.16 (18%) in RPBE. On average rev-vdW-DF2 put the 7 from the gas 0.56 eV (77%) too low, the 5 splittings on the surface 0.29 eV (31%) too low and the 3 recombinations 0.28 eV (22%) too high. In rev-vdW-DF2, 29 differences between them of over 0.2 eV (0.87 on average) were 58% off, and 86% had the right sign. So rev-vdW-DF2 missed our pass mark (0.2 eV and 25%, with differences under 50% off and 85% right in sign). RPBE met it. Trends between faces are barely tested. No measured case had a halogen, a precursor or a large ligand, or was on Mo or a silicide.", "No measured case had B, Si, P, a bare cluster or a C–C scission, and the error in an energy of formation grows with each atom.", "A random 162 steps were searched again on PET-MAD alone, about three times as hard and from another seed. In rev-vdW-DF2 its top was over 0.1 eV lower (about 14% of a typical barrier) in 24, and that much higher in 11. Only 10 of the lower ones were converged saddles that lead to the products, and those were at most 0.5 eV lower.", "As a test of the program alone, VASP made r²SCAN+rVV10 single points on the same structures for 1099 steps of smaller fragments without spin. Its barriers differed from our DFT code's by a mean 0.004 eV (0.6% of their mean size), and by at most 0.03."], "outcome": "The top is a saddle that was converged on DFT's forces, with a negative curvature along its mode. DFT relaxations from its two sides gave the structures before and after it. Those could stop at 0.05 eV/Å, so either may be a shelf and no true minimum.", "top_above_the_reactants_eV": {"rev-vdW-DF2": 0.04, "r²SCAN+rVV10": 0.06, "optB88-vdW": 0.05, "RPBE": 0.07, "range": "0.03 eV, of values near zero (0.02 eV without RPBE)"}, "reaction_energy_eV": {"rev-vdW-DF2": -1.22, "r²SCAN+rVV10": -1.32, "optB88-vdW": -1.22, "RPBE": -1.13, "range": "0.19 eV, 16% of their mean size (0.10 eV without RPBE)", "signs": "agree"}, "rates": {"about": "By transition-state theory, at kT/h over the highest in free energy of the top and the two sides, with no tunnelling, diffusion or count of equivalent paths. Where two fragments meet, a constant is per site, and is to be multiplied by both coverages. The adsorbate's atoms vibrate harmonically on a rigid slab, with imaginary modes and those under 50 cm⁻¹ raised to that, which understates the entropy of what is loosely bound.", "°C": [200, 300, 400], "forward": {"rev-vdW-DF2_zero_point_change_to_the_top_eV": -0.01, "rev-vdW-DF2_prefactor_over_the_top_at_300_°C_per_s": "2.8e+12", "log10_rate_constant_per_s": {"rev-vdW-DF2": [12.1, 12.1, 12.2], "r²SCAN+rVV10": [11.9, 12.0, 12.1], "optB88-vdW": [12.0, 12.1, 12.2], "RPBE": [11.8, 11.9, 12.0], "range": [0.3, 0.2, 0.2], "range_without_RPBE": [0.2, 0.1, 0.1]}}, "backward": {"rev-vdW-DF2_zero_point_change_to_the_top_eV": -0.02, "rev-vdW-DF2_prefactor_over_the_top_at_300_°C_per_s": "8.1e+12", "log10_rate_constant_per_s": {"rev-vdW-DF2": [-0.3, 2.0, 3.7], "r²SCAN+rVV10": [-1.6, 1.0, 2.8], "optB88-vdW": [-0.4, 1.9, 3.6], "RPBE": [0.4, 2.6, 4.2], "range": [2.0, 1.6, 1.4], "range_without_RPBE": [1.3, 1.0, 0.9]}}}, "in_rev-vdW-DF2": {"apart": {"P2*": "P to 3 Ir (×2)", "P*": "P to 3 Ir"}, "along_the_path": {"before": {"eV_against_the_top_on_the_structures_mesh": -0.05, "parting_P1–P2_Å": 2.34, "bonded": "P to 3 Ir (×2)"}, "top": {"eV_against_the_top_on_the_structures_mesh": 0.0, "parting_P1–P2_Å": 2.37, "bonded": "P to 3 Ir (×2)"}, "after": {"eV_against_the_top_on_the_structures_mesh": -1.01, "parting_P1–P2_Å": 3.11, "bonded": "P to 3 Ir (×2)"}}, "at_the_top": {"bonds_to_the_slab_Å": {"P1–Ir(s)": [2.24, 2.35, 2.78], "P2–Ir(s)": [2.27, 2.35, 2.51]}, "own_bonds_Å": {"P1–P2": 2.37}, "bader_charge_e": 0.38, "bader_charges_e": {"P1": 0.21, "P2": 0.17}, "work_function_eV": {"clean": 5.75, "with_it": 5.47}, "d_band_centre_of_the_bonded_atoms_when_clean_eV": -2.13, "largest_move_of_a_slab_atom_Å": 0.19, "wavenumbers_cm-1": "80i 129 233 300 346 359", "structure_Å": "P1 0.00 0.00 1.88; P2 -0.55 2.31 1.82; Ir(s) -0.41 -1.21 0.04; Ir(s) -1.82 1.22 0.16; Ir(s) 1.03 1.26 0.18; Ir(s) -0.39 3.69 0.04"}}, "run_times": ["a search for a fragment's poses with the learned potential PET-MAD (98 atoms): 322 s on 16 vCPUs (Intel Xeon).", "a search for a step's saddles with the learned potential PET-MAD (98 atoms): 433 s on 16 vCPUs (Intel Xeon).", "rev-vdW-DF2 search for a saddle and its ends in our DFT code, with the learned potential PET-MAD choosing the steps (98 atoms): 452 s on 16 vCPUs (AMD EPYC).", "rev-vdW-DF2 relaxation of a slab in our DFT code (96 atoms): 58 s on 16 vCPUs (AMD EPYC).", "rev-vdW-DF2 single point on a slab in our DFT code, with a search for lower electronic states, 3 runs (96 to 98 atoms): 31 to 866 s each on 16 vCPUs (AMD EPYC, Intel Xeon).", "r²SCAN+rVV10 single point on a slab in our DFT code, with a search for lower electronic states, 2 runs (96 to 98 atoms): 200 to 415 s each on 16 vCPUs (AMD EPYC, Intel Xeon).", "optB88-vdW single point on a slab in our DFT code, with a search for lower electronic states, 2 runs (96 to 98 atoms): 49 to 63 s each on 16 vCPUs (AMD EPYC).", "RPBE single point on a slab in our DFT code, with a search for lower electronic states, 2 runs (96 to 98 atoms): 59 to 107 s each on 16 vCPUs (AMD EPYC).", "searches for saddles and their ends with a learned potential, and not DFT (98 atoms): 5 s on one shared H100.", "rev-vdW-DF2 force constants of an adsorbate by finite differences in our DFT code (98 atoms): 357 s on 16 vCPUs (Intel Xeon)."]}